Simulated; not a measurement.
{"formula": "ZrSiS", "space_group": "P4/nmm", "property": "relaxed structure and ground state", "method": {"name": "PBEsol", "program": "dft", "in_general": "The crystal is relaxed with density functional theory in a plane-wave PAW code, using PBEsol, a GGA functional, with spin. DFT starts from a learned potential's guess (PET-MAD or PET-OMat) where that lies near the starting structure, and from the starting structure too where the guess goes far. A few collinear magnetic orders are tried wherever a moment survives, and the relaxation keeps the starting symmetry unless such an order lowers it. All this is at 0 K, for perfectly ordered crystals, without zero-point energy, spin–orbit coupling, a Hubbard U or long-range dispersion forces."}, "structure": {"origin_choice": 2, "cell": {"a": 3.517, "c": 8.037}, "sites": [["Zr", "2c", 0.25, 0.25, 0.2707], ["Si", "2a", 0.75, 0.25, 0], ["S", "2c", 0.25, 0.25, 0.6205]], "relaxed_in": "PBEsol", "starting_structure": "a measured one from the Crystallography Open Database", "before_relaxation": {"space_group": "P4/nmm", "origin_choice": 2, "cell": {"a": 3.55, "c": 8.07}, "sites": [["Zr", "2c", 0.25, 0.25, 0.271], ["Si", "2a", 0.75, 0.25, 0], ["S", "2c", 0.25, 0.25, 0.622]]}}, "values": {"volume_Å3_per_atom": 16.57, "density_g_per_cm3": 5.06, "formation_energy_eV_per_atom": -1.343, "band_gap_eV": 0.0, "magnetic_order": "none"}, "measured": ["Measured at an unlisted temperature: a = 3.550 Å and c = 8.070 Å (Onken et al., Zeitschrift für anorganische und allgemeine Chemie 333, 267, 1964; COD 1538429). The relaxed volume is 2.2% smaller. In the measured cell, the relaxed fractional coordinates put every atom within 0.02 Å of its measured place."], "notes_on_the_results": {"notes": ["Relaxed ZrSiS: space group P4/nmm, 6 atoms in the primitive cell, 16.57 Å³ per atom, 5.06 g/cm³", "Neighbours: Zr has 5 S (4 at 2.64 and 1 at 2.81 Å), 4 Si at 2.80 Å and 4 Zr at 3.52 Å. Si has 4 Si at 2.49 Å and 4 Zr at 2.80 Å. S has 5 Zr (4 at 2.64 and 1 at 2.81 Å) [SZr₅ square pyramid].", "Formation energy: −1.343 eV per atom, from hcp Zr (space group P6_3/mmc), Si (space group Fd-3m) and orthorhombic S₈ (space group Fddd).", "Magnetism: no moments. No lower state came from starting with parallel spins.", "Band gap (PBEsol): none, as the valence and conduction bands overlap, by at least 0.48 eV. The density of states at the Fermi level, averaged over about 0.1 eV, is 0.15 per eV per atom."]}, "run_times": {"this_calculation": ["PBEsol single point, 5 runs (6 atoms): from 4 s (100 k-points, spin-polarised) to 9 s (294 k-points, spin-polarised, light settings) on 4 vCPUs (Intel Xeon), summing to 29 s.", "PBEsol relaxation (6 atoms, 384 k-points, 6 steps): 16 s on 4 vCPUs (Intel Xeon).", "PBEsol single point with band energies, 3 runs (6 atoms, 432 k-points): from 6 s (bands at 33 k-points) to 9 s (bands at 214 k-points) on 4 vCPUs (Intel Xeon), summing to 21 s.", "PBEsol single point with band energies (6 atoms, 432 k-points, bands at 656 k-points): 6 s on 16 vCPUs (Intel Xeon).", "Together these used 6.0 vCPU-minutes."]}}